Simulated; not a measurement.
{"film": "amorphous In–Ga oxide (In:Ga = 2:1)", "defect": "one H in an oxygen vacancy", "method": "Plane-wave PAW DFT in VASP 6.6.1, with the potentials In_d, Ga_d_GW, Zn, O and H, at 450 eV, in a periodic amorphous cell of about 72 metal atoms, made self-consistent at the one k-point (¼, ¼, ¼). Each run begins with a rough one in PBEsol, which in a charged cell gives a BRMIX warning, as it starts from neutral atoms. Every run is a single point at a structure that r²SCAN relaxed in our DFT code, in a cell that a learned potential had quenched. A defect's structure is a minimum from a search about one site. It needn't be the lowest there, nor its charge the stable one. The cell has one defect for about 100 O, and a uniform background cancels any charge. Its O are matched to the perfect film's by the least movement, which also names any vacant site, and a distance from the defect is from the nearest of that site and its H. r²SCAN and LAK are meta-GGAs, and HSE06 is a screened hybrid. A quadrupole coupling, as NMR sees it, is C_Q = eQV_zz/h, where V_zz is the largest principal value in size of the electric field gradient at the nucleus, with the atoms at rest and no spin. η is that tensor's asymmetry, from 0 to 1, and near 1 the sign of C_Q means little. Q is 2.85783 for ²H, −25.58 for ¹⁷O, 772 for ¹¹⁵In, 107 for ⁷¹Ga and 122 for ⁶⁷Zn, in mb (Pyykkö, Mol. Phys. 116, 1328, 2018), the last good to 8%. The cores are frozen, so their polarisation is left out. The atoms described are any H, any hydroxyl's O, the nearest metal to any H on metal and, where electrons are trapped, the nearby metal or pair of metals whose spheres gain most s electrons in r²SCAN. Beside an H, those must also match the metals that hold the electrons in our DFT code. If that leaves no O or no metal, the most changed one is added, which is that within 4 Å whose 1s level the defect moves most, up or down. In, Ga and Zn count as bonded to O within 2.65, 2.35 and 2.5 Å, and to H within 2.45, 2.2 and 2.25, and H to O within 1.3.", "film's_making": "The film is modelled by 8 cubic, periodic and stoichiometric cells of 180 atoms, with no surface and no hydrogen of their own. A learned potential cooled each from a melt, at 10 K/ps from 1,900 to 700 K, at no pressure. r²SCAN relaxed the cells to zero pressure, though a cube keeps a shear stress of about 1 GPa, and aged them: it put a vacancy (neutral, and +2) or a proton at each O, or a hydride beside each metal atom, relaxed, undid that and relaxed again, and kept any form that was over 0.04 eV lower with no O–O or metal–metal bond. A wider search can still find lower ones. A sputtered or ALD film isn't made so, and its structure may differ.", "known_errors": "Against PySCF's r²SCAN with all electrons in 11 small molecules, the gradients at In, Ga and Zn were on average 10 to 12% too small with the usual potentials, and 2 to 4% with semicore ones, which free the next s and p shells. With either they were about 4% too small at O, and 3% too large at H. In four cells of amorphous InGaZnO₄, semicore potentials raised In's by 10%, Ga's by 9% and Zn's by 4%. No value here is corrected for that. In five defects' cells with the usual potentials, a cutoff of 600 eV or four k-points moved an element's in r²SCAN by under 1% on average. No larger cell was tried, and no second code has repeated a film.", "lab_check": "Against seven measured couplings of Zn, Ga and O in crystalline oxides and hydroxides, r²SCAN's median miss was 20%, which misses our bar of 15%, LAK's 20% and HSE06's 18%. r²SCAN's were 20 to 26% too small at three Ga, 43% at the one Zn, and up to 17% too large at three O. With semicore potentials, which we tried afterwards, its median miss was 18%. We found none at In or H, or in a film.", "series": "Quadrupole couplings: single H atoms in oxygen vacancies in amorphous In–Ga oxide (In:Ga = 2:1)", "cell": {"name": "cell 4, site 85", "atoms_with_no_defect": "In48 Ga24 O108", "side_Å": 13.19, "film's_density_g/cm³": 6.44}, "charge": "−1", "hydrogen_is": "H on metal", "metals_about_the_vacant_site_in_the_perfect_film": "In2Ga2", "atoms_within_4_Å_of_the_defect_or_described_below,_by_their_numbers_in_this_cell,_xyz_in_Å": "the vacant site: 0.06 -0.24 -0.62; H 179: 0.00 0.00 0.00; In 19: -1.39 1.01 -0.54; In 47: 1.29 -1.36 0.75; Ga 50: -0.92 -1.85 -1.51; Ga 60: 1.34 -1.16 -2.29; O 178: 2.47 -0.56 -0.82; O 89: -1.98 -0.33 -2.13; O 116: -0.35 -1.98 1.78; O 104: 1.82 0.46 1.92; O 87: -0.41 2.63 0.82; O 111: 0.50 -3.11 -0.57; O 123: -0.12 2.42 -1.85; O 98: -2.86 0.02 0.69; O 152: 1.35 0.14 -3.56; Ga 62: 0.93 3.07 -0.47; O 161: -2.29 -2.51 -0.35; In 44: 0.37 1.91 2.69; O 164: -1.34 0.68 3.17; O 162: 2.66 2.43 -0.50; In 8: 3.51 0.92 0.57; O 171: -2.92 2.40 -0.84; O 150: -1.24 -3.21 -2.76; In 42: -0.51 -1.23 3.66", "about_this_form": ["A wider search in r²SCAN has since found a lower form at this site and charge.", "In r²SCAN this form's highest filled level lies over the conduction edge or within 0.3 eV of it, so in a larger cell the band may take its electrons.", "Its H is bonded as at charge +1, and metals nearby trap the two further electrons. Except in Ga-rich films with no In, such forms nearly always lie over their site's form at +1 in HSE06, even with the Fermi level at the conduction edge.", "The film doesn't go back once this defect is undone, so its changes include a lasting rearrangement."], "nuclei": [{"nucleus": "²H of atom 179", "is": "an H on metal", "neighbours_(and_how_many_O_each_metal_has)": "In at 1.80 Å (5 O), In at 2.03 Å (5 O); nearest O at 2.66 and 2.69 Å", "C_Q_MHz": {"r²SCAN": 0.074, "LAK": 0.078, "HSE06": 0.076}, "η": {"r²SCAN": 0.07, "LAK": 0.07, "HSE06": 0.07}}, {"nucleus": "¹⁷O of atom 123", "is": "the most changed O within 4 Å", "neighbours_(and_how_many_O_each_metal_has)": "Ga at 1.85 Å (4 O), In at 2.10 Å (5 O), In at 2.30 Å (5 O)", "from_the_defect_Å": 2.93, "in_the_perfect_film": "Ga at 1.95 Å (5 O), Ga at 2.09 Å (5 O), In at 2.17 Å (5 O), In at 2.37 Å (6 O)", "moved_from_there_Å": 0.28, "in_the_perfect_film_in_r²SCAN": {"C_Q_MHz": -2.24, "η": 0.36}, "C_Q_MHz": {"r²SCAN": 4.93, "LAK": 4.59, "HSE06": 5.2}, "η": {"r²SCAN": 0.38, "LAK": 0.36, "HSE06": 0.41}}, {"nucleus": "¹¹⁵In of atom 19", "is": "the nearest metal to an H on metal", "neighbours": "O at 2.09, 2.16, 2.16, 2.30 and 2.33 Å; H at 1.80 Å; nearest metal Ga at 3.06 Å", "from_the_defect_Å": 1.8, "in_the_perfect_film": "O at 2.06, 2.10, 2.12, 2.16, 2.23 and 2.37 Å; nearest metal Ga at 2.99 Å", "moved_from_there_Å": 0.21, "in_the_perfect_film_in_r²SCAN": {"C_Q_MHz": -186, "η": 0.69}, "C_Q_MHz": {"r²SCAN": -279, "LAK": -277, "HSE06": -287}, "η": {"r²SCAN": 0.46, "LAK": 0.44, "HSE06": 0.46}}, {"nucleus": "⁷¹Ga of atom 60", "is": "a metal with a share of the trapped electrons", "neighbours": "O at 1.82, 1.95 and 2.02 Å; nearest metal Ga at 2.49 Å", "from_the_defect_Å": 2.31, "in_the_perfect_film": "O at 1.84, 1.93, 1.95, 1.96 and 2.05 Å; nearest metal Ga at 2.95 Å", "moved_from_there_Å": 2.04, "s_electrons_gained_in_r²SCAN": 0.19, "in_the_perfect_film_in_r²SCAN": {"C_Q_MHz": 15.0, "η": 0.06}, "C_Q_MHz": {"r²SCAN": 25.6, "LAK": 26.7, "HSE06": 26.9}, "η": {"r²SCAN": 0.88, "LAK": 0.95, "HSE06": 0.93}}, {"nucleus": "⁷¹Ga of atom 50", "is": "a metal with a share of the trapped electrons", "neighbours": "O at 1.88, 1.91, 1.95 and 2.11 Å; nearest metal Ga at 2.49 Å", "from_the_defect_Å": 2.09, "in_the_perfect_film": "O at 1.85, 1.88, 1.92, 1.98 and 2.06 Å; nearest metal In at 2.99 Å", "moved_from_there_Å": 0.19, "s_electrons_gained_in_r²SCAN": 0.07, "in_the_perfect_film_in_r²SCAN": {"C_Q_MHz": -9.4, "η": 0.69}, "C_Q_MHz": {"r²SCAN": -16.3, "LAK": -17.9, "HSE06": -17.4}, "η": {"r²SCAN": 0.71, "LAK": 0.65, "HSE06": 0.69}}], "other_atoms_within_4_Å": {"columns": "the atom (and its neighbours), its distance from the defect in Å, C_Q in MHz in the perfect film in r²SCAN, the same here in r²SCAN, LAK and HSE06, and η here in r²SCAN", "rows": ["In 47 (5 O and 1 H, was 6 O) 2.03 214 -287 -285 -304 0.46", "O 178 (In3Ga) 2.45 1.82 4.18 3.88 4.37 0.04", "O 89 (In2Ga) 2.53 4.47 5.18 4.84 5.36 0.77", "O 116 (In3) 2.69 4.99 5.39 5.00 5.60 0.15", "O 104 (In3Ga) 2.69 2.09 1.51 1.43 1.60 0.35", "O 87 (In3Ga) 2.79 2.32 3.03 2.91 3.11 0.80", "O 111 (In3Ga) 2.90 -1.88 -2.90 -2.78 -3.21 0.45", "O 98 (In2Ga) 2.94 5.23 5.42 5.02 5.68 0.35", "O 152 (InGa2) 3.24 4.78 4.77 4.37 4.99 0.47", "Ga 62 (4 O, was 5 O) 3.24 11.3 -11.9 -11.9 -12.4 0.56", "O 161 (InGa2) 3.28 3.72 3.38 3.16 3.55 0.58", "In 44 (6 O) 3.32 131 -155 -155 -163 0.60", "O 164 (In4) 3.51 4.16 4.17 3.88 4.42 0.46", "O 162 (In2Ga, was In2Ga2) 3.64 3.10 6.13 5.73 6.38 0.72", "In 8 (5 O, was 6 O) 3.67 276 306 301 320 0.75", "O 171 (In2Ga) 3.87 2.11 2.21 1.92 2.38 0.70", "O 150 (In2Ga) 3.89 4.84 -3.57 -3.29 -3.84 0.89", "In 42 (5 O) 3.90 -324 -321 -321 -339 0.82"]}, "run_times": ["r²SCAN ground state, with core levels and field gradients, in VASP, 2 runs (180 atoms): 662 to 1,107 s each on 16 vCPUs (AMD EPYC, Intel Xeon).", "LAK ground state, with core levels and field gradients, in VASP (180 atoms): 1,252 s on 16 vCPUs (AMD EPYC).", "HSE06 ground state, with core levels and field gradients, in VASP (180 atoms): 2,768 s on 16 vCPUs (AMD EPYC)."]}